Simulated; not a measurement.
{"formula": "Gd0.125Y0.875TaO4", "space_group": "C2/c", "property": "random alloy", "of": {"alloy": "Gd1-xYxTaO4", "x": 0.875}, "method": {"name": "r²SCAN on a special quasirandom cell of 96 atoms, at 0 K and without the entropy of mixing; the gap is HSE06's without spin–orbit coupling, from that cell's highest filled level to its lowest empty one", "program": "The DFT code, and icet 4.0 for the arrangement"}, "notes": ["The gap is that of one small arrangement, whose outermost levels may lie on a few atoms, so it can differ in a larger cell.", "In our tests two codes' mixing energies differed by up to 1.3 meV per atom, which here would be 0.07 eV in the interaction parameter.", "r²SCAN can choose the wrong magnetic order for an end member, or give one to a crystal that really has none.", "The cell holds only 2 Gd atoms, so it is a rough stand-in for a random alloy.", "The distances are means over each shared site's 8 nearest atoms.", "Our list of phases has no other structure of this formula, so none was compared."], "values": {"band_gap_eV": 5.74, "mixing_energy_meV_per_atom": 0.3, "interaction_parameter_eV_per_shared_site": 0.018, "formation_energy_eV_per_atom": -3.552, "net_spin_moment_μB_per_atom": 0.0, "mean_sizes_of_spin_moments_in_atomic_spheres_μB": {"Gd": 6.87}, "density_g_per_cm3": 7.7, "volume_Å3_per_atom": 12.31, "volume_above_vegards_law_percent": 0.0, "mean_nearest_neighbour_distances_Å": {"Gd–O": 2.39, "Y–O": 2.36}}, "structure": {"cell": {"a": 6.996, "b": 10.982, "c": 5.064, "beta": 130.6}, "sites": [[{"Gd": 0.125, "Y": 0.875}, "4e", 0, 0.1315, 0.25], ["Ta", "4e", 0, 0.6016, 0.25], ["O", "8f", 0.157, 0.2905, 0.6605], ["O", "8f", 0.2421, 0.4685, 0.2114]], "relaxed_in": "r²SCAN", "starting_structure": "one between the relaxed GdTaO4 and YTaO4, both begun in the structure of GdTaO4, which is a calculated one from the Materials Project"}, "ground_state": {"method": "r²SCAN", "program": "dft", "energy_above_hull_meV_per_atom": 5}, "notes_on_the_results": {"notes": ["Among measured and predicted phases the hull is of YTaO4 (P2/c) and GdTaO4 (P2/c), and lies 5 meV per atom below the end members in this structure, from which the mixing energy is taken.", "The cell's spins were started in the antiferromagnetic order that was found for GdTaO4. No other start was tried, so a lower state may exist, and a real alloy's spins may be disordered. The mixing energy is taken from each end member's own lowest state, which for YTaO4 has no moments.", "The search for the arrangement kept half of the Y atoms on the sites of each direction of spin, as a random alloy has them on average.", "The structure is the supercell's average, in GdTaO4's symmetry, and the atoms lie up to 0.03 Å from its sites. A learned potential took the relaxation's first steps, and DFT finished it.", "The formation energy is relative to ferromagnetic hcp Gd, hcp Y (ferromagnetic in r²SCAN, unlike the real metal; the moments lower it by about 40 meV per atom), bcc Ta and O₂ molecules."], "on_the_method": {"known_error": "In our tests on 35 oxides of early transition metals to which it gave over 4 eV, HSE06's gap was always wider than the measured one, mostly an edge of absorption, by 1.0 eV on average."}}, "run_times": {"this_property": ["r²SCAN single point, 10 runs: from 6 s (12 atoms, 60 k-points, spin-polarised) to 31 s (12 atoms, 288 k-points, spin-polarised) on 4 vCPUs (AMD EPYC), summing to 2.5 min.", "r²SCAN single point, 8 runs (spin-polarised): from 7 s (24 atoms, 30 k-points, light settings) to 24 min (96 atoms, 48 k-points) on 16 vCPUs, summing to 25 min.", "r²SCAN relaxation, 2 runs (12 atoms, 6 steps): 13 s (75 k-points) and 34 s (60 k-points, spin-polarised) on 4 vCPUs.", "r²SCAN relaxation (96 atoms, 12 k-points, spin-polarised, 4 steps): 5.5 min on 16 vCPUs (Intel Xeon).", "r²SCAN single point with band energies, 6 runs (12 atoms): from 8 s (75 k-points, bands at 27 k-points) to 1.9 min (288 k-points, bands at 27 k-points, spin-polarised) on 4 vCPUs, summing to 4.0 min.", "r²SCAN single point with band energies, 3 runs: from 10 s (12 atoms, 75 k-points, bands at 110 k-points) to 28 min (96 atoms, 48 k-points, bands at 49 k-points, spin-polarised) on 16 vCPUs, summing to 39 min.", "r²SCAN+SOC single point with band energies (12 atoms, 45 k-points, bands at 13 k-points): 3.8 min on 4 vCPUs (Intel Xeon 6975P-C).", "The learned potential PET-MAD, first guess at the structure, which DFT may not use (12 atoms): 16 s on 4 vCPUs (Intel Xeon).", "The learned potential PET-OMat, relaxations of the shaken end members, with the choice of their supercell (96 atoms): 29 s on 4 vCPUs (Intel Xeon).", "icet and the learned potential PET-OMat, search for a special quasirandom structure, and its relaxation to start DFT from, 2 runs (96 atoms): 24 to 33 s each on 4 vCPUs (AMD EPYC).", "HSE06 single point with band energies (96 atoms, 4 k-points, bands at 1 k-point, spin-polarised): 8.3 min on 32 vCPUs (Intel Xeon).", "Together these used 24 vCPU-hours.", "Of these, the runs added for a random alloy's supercell (methods run: r²SCAN, a learned potential, HSE06) used 24 vCPU-hours.", "A calculation may also rest on runs that weren't added for it.", "Its runs, timed or not, include those on its pure end members."]}}